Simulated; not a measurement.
{"formula": "KAu2O4", "space_group": "I4_1/a", "property": "orbital make-up of the electronic states", "method": {"name": "r²SCAN, with Löwdin's projections of the states", "program": "our DFT code", "known_error": "In our tests on 61 crystals, our DFT code and VASP agreed within 0.05 eV on a centre and 1 point on a share nine times in ten, but another choice of orbitals often changes a share by 10 to 60% of itself, and typically moves a centre by 0.1 eV, or by 0.3 for an early metal's d and 0.7 for a metal's p."}, "notes": ["Our DFT code projects the states on free atoms' orbitals, made orthogonal by Löwdin's method, and our own script averages over energy, so counts and shares are approximate.", "A shell's centre is the mean energy of the middle 80% of its filled states, over all its element's atoms, and its marks are the means around their 10% and 90% points. Its count includes its share of the bonds, so a formally empty shell has one too.", "What a shell has below the lowest energy that is counted, as in the 2s bands of N, O and F, is left out, so its count can be short.", "Energies are from the Fermi level, and states are counted down to −12 eV, or −17 for K 3p. A shell may have gaps between its marks, so its centre is a mean and needn't be a level. Weight in a distant band can pull a mark far out, and the centre too.", "Densities of states are of both spins, and are converged to about 5%, except beside narrow peaks and in dips. Those at the Fermi level are averaged over about 0.1 eV, so beside a steep edge they take in its tail.", "The empty d shell of K isn't projected on, though those of Ca, Sr and Ba are. So the other atoms' figures take in part of that weight, and can read up to about a fifth higher than they would beside one of those three.", "The rest of the states lies in shells that aren't named, such as most elements' outer s, or in no orbital, as between the atoms. Most metals' empty p shells aren't projected on, so their neighbours' counts and shares take in part of that weight.", "These states are calculated without spin–orbit coupling, which would split Au 5d.", "The remaining notes are on the crystal's structure and ground state.", "Without a U, r²SCAN can turn an insulating oxide or halide with moments into a metal.", "r²SCAN can give a metal moments that are too large, or that the real one lacks, and can choose the wrong order."], "caution": "The crystal's structure or ground state is in some doubt; see the notes after the results.", "structure": {"origin_choice": 2, "cell": {"a": 6.518, "c": 10.119}, "sites": [["K", "4a", 0, 0.25, 0.125], ["Au", "8d", 0, 0, 0.5], ["O", "16f", 0.147, 0.0056, 0.3298]], "relaxed_in": "r²SCAN", "starting_structure": "a calculated one from the Alexandria database"}, "values": {"filled_shells": {"K 3p": {"electrons_per_atom": 6.0, "centre_eV": -11.54, "lower_mark_eV": -11.6, "upper_mark_eV": -11.5}, "Au 5d": {"electrons_per_atom": 8.6, "centre_eV": -4.4, "lower_mark_eV": -6.9, "upper_mark_eV": -1.4}, "O 2p": {"electrons_per_atom": 4.9, "centre_eV": -3.03, "lower_mark_eV": -6.7, "upper_mark_eV": -0.8}}, "states_at_the_fermi_level_per_eV_per_atom": 0.32, "mean_states_per_eV_per_atom_in_ranges_from_the_fermi_level": {"−1.5 to 0 eV": 0.77, "−0.3 to 0 eV": 0.27, "0 to 0.3 eV": 0.43, "0 to 1.5 eV": 0.095}, "shares_at_the_fermi_level_percent": {"O 2p": 74, "Au 5d": 23, "the rest": 2}, "states_at_the_fermi_level_per_eV_per_atom_of_its_element": {"Au 5d": 0.26, "O 2p": 0.42}}, "ground_state": {"method": "r²SCAN", "program": "our DFT code", "energy_above_hull_meV_per_atom": 0, "magnetic_order": "ferromagnetic", "kind_of_order_is_decided_in_this_method": false}, "notes_on_the_results": {"notes": ["Within 1.5 eV of the Fermi level the density of states, per eV and atom and averaged over about 0.1 eV, is highest (1.49) at −1.40 eV. It stays above half of that from −2.48 to −0.98 eV, which reaches beyond those 1.5 eV. Within 1.5 eV of the Fermi level it is lowest (0.000) at +1.10 eV.", "The remaining notes are on the crystal's structure and ground state.", "The magnetic order is undecided, since the lowest states are too close to rank with confidence."]}, "run_times": {"this_property": ["Our DFT code, r²SCAN single point with density of states (14 atoms, 7×7×7 k-mesh, 13×13×13 k-mesh for the density of states, spin-polarised): 89 s on 16 vCPUs (Intel Xeon)."]}}